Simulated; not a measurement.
{"series": "Ti(N(CH3)2)2(CH3)Cl*, on the clean faces of conductors", "what_changes": "the face", "about": "These values are gathered from the members' own records, and the series may have further members that aren't given here. A pair of members is compared in the methods that have both. The methods disagree on it if two put it in opposite orders, each by more than any stated margin, and it's otherwise too close to tell if one is within that margin. Signs are counted likewise. A percentage is null where the mean size is within the margin. Agreement between methods doesn't show that they're right.", "quantities": [{"quantity": "the energy of Ti(solid) + 5 CH4(g) + 2 NH3(g) + HCl(g) → Ti(N(CH3)2)2(CH3)Cl* + 6 H2(g), in eV", "methods_and_checks": ["Plane-wave PAW DFT. rev-vdW-DF2 made the structures and vibrations, from starts that learned potentials proposed, and r²SCAN+rVV10, optB88-vdW and RPBE are single points on those structures. optB88-vdW is close kin to rev-vdW-DF2, so their agreement shows little, and RPBE has no dispersion, so it binds large fragments too weakly. A star marks what is adsorbed. Each fragment is alone in its cell on a clean face, where a film that grows is crowded and rough. Energies are electronic, with no zero-point energy unless they say so. Against 9 binding energies of H, O and small molecules on Ru, Rh and Ir, derived from measurements, the mean absolute error was 0.33 eV (29% of the mean size) in rev-vdW-DF2, 0.49 (43%) in r²SCAN+rVV10, 0.33 (29%) in optB88-vdW and 0.29 (25%) in RPBE. In rev-vdW-DF2, all of them were too strong. RPBE's error is mostly that of NH₃ and two alkanes, which it binds too weakly or not at all. In rev-vdW-DF2, 7 differences between them of over 0.2 eV (0.61 on average) were 25% off, and 100% had the right sign. So rev-vdW-DF2 missed our pass mark (0.2 eV and 25%, with differences under 50% off and 85% right in sign). Trends between faces are barely tested. No measured case had a halogen, a precursor or a large ligand, or was on Mo or a compound. In all 26 whole reactions that were checked against tabulated enthalpies (of metal halides, carbonyls and RuO₄), all four methods put the way from the gaseous precursor to the film too far uphill, by a mean 1.6 to 1.9 eV a molecule (47% to 57% of the mean size). Their spread doesn't show this error, and how it's shared among the steps is unknown."], "members": [{"member": "Al₃Ti(110)", "rev-vdW-DF2": 0.04, "r²SCAN+rVV10": 0.24, "optB88-vdW": -0.27, "RPBE": 3.09}, {"member": "γ-TiAl(110)", "rev-vdW-DF2": -0.13, "r²SCAN+rVV10": 0.02, "optB88-vdW": -0.47, "RPBE": 2.81}], "agreement": {"margin": 0.05, "all methods but RPBE": {"on_each_member's_sign": {"agree": 0, "disagree": 1, "too_close_to_tell": 1}, "on_each_pair's_order": {"agree": 1, "disagree": 0}}, "all methods": {"on_each_member's_sign": {"agree": 0, "disagree": 2}, "on_each_pair's_order": {"agree": 1, "disagree": 0}}, "r²SCAN+rVV10 against rev-vdW-DF2": {"on_each_member's_sign": {"agree": 0, "disagree": 0, "too_close_to_tell": 2}, "on_each_pair's_order": {"agree": 1, "disagree": 0}, "mean_difference": 0.175, "mean_absolute_difference_as_percent_of_the_mean_size": 205.9, "mean_absolute_difference_in_changes_between_members_as_percent_of_their_mean_size": 29.4}, "optB88-vdW against rev-vdW-DF2": {"on_each_member's_sign": {"agree": 1, "disagree": 0, "too_close_to_tell": 1}, "on_each_pair's_order": {"agree": 1, "disagree": 0}, "mean_difference": -0.325, "mean_absolute_difference_as_percent_of_the_mean_size": 382.4, "mean_absolute_difference_in_changes_between_members_as_percent_of_their_mean_size": 17.6}, "RPBE against rev-vdW-DF2": {"on_each_member's_sign": {"agree": 0, "disagree": 1, "too_close_to_tell": 1}, "on_each_pair's_order": {"agree": 1, "disagree": 0}, "mean_difference": 3.0, "mean_absolute_difference_as_percent_of_the_mean_size": 3523.5, "mean_absolute_difference_in_changes_between_members_as_percent_of_their_mean_size": 64.7}}}]}